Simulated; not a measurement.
{"formula": "Gd2Ni12As7", "space_group": "P-6", "property": "Mössbauer parameters", "of": {"nucleus": "155Gd"}, "method": {"name": "r²SCAN", "program": "dft", "known_error": "In our tests its isomer shifts missed 17 measured ones by 0.02 mm/s on average, of a range of 0.7."}, "notes": ["The parameters are for atoms at rest. Velocities are for the γ ray of 86.5 keV. The coupling is eQVzz, for the ground level's tabulated quadrupole moment Q of +1270 mb (Stone, IAEA, INDC(NDS)-0833, 2021). A site's number counts its element's sites in the structure's order.", "The isomer shift is against a source in SmPd₃, from the density at the nucleus by a straight line that is fitted to the measured shifts of 17 sites. Thirteen of those sites are in closely related silicides, and none is in an oxide. In our tests on three metals, Vzz was 0.4 to 1.6 times the measured one.", "Spin–orbit coupling is left out, which can move the gradients at and beside Gd. In our tests it moved some heavy elements' by next to nothing, and Bi's in Bi₂Se₃ by over half.", "The gradients are those of the magnetic state, whose order, uneven filling of the orbitals or slight distortion can give a site a gradient or an asymmetry that the structure's symmetry forbids.", "The remaining notes are on the crystal's structure and ground state.", "r²SCAN can choose the wrong magnetic order in a metal."], "caution": "The crystal's structure or ground state is in some doubt; see the notes after the results.", "structure": {"cell": {"a": 9.299, "c": 3.827}, "sites": [["Gd", "1a", 0, 0, 0], ["Gd", "1d", "1/3", "2/3", 0.5], ["Ni", "3j", 0.1027, 0.3912, 0], ["Ni", "3j", 0.3882, 0.2049, 0], ["Ni", "3k", 0.0426, 0.7585, 0.5], ["Ni", "3k", 0.554, 0.1251, 0.5], ["As", "1e", "2/3", "1/3", 0], ["As", "3j", 0.0702, 0.6235, 0], ["As", "3k", 0.2626, 0.0352, 0.5]], "relaxed_in": "r²SCAN", "starting_structure": "a calculated one from the Open Quantum Materials Database"}, "values": {"sites": {"Gd1": {"isomer_shift_mm_per_s": 0.62, "quadrupole_coupling_mm_per_s": -0.12, "Vzz_1e21_V_per_m2": -0.27, "asymmetry": 0, "Vzz_axis": "along c"}, "Gd2": {"isomer_shift_mm_per_s": 0.6, "quadrupole_coupling_mm_per_s": -1.03, "Vzz_1e21_V_per_m2": -2.33, "asymmetry": 0, "Vzz_axis": "along c"}}, "mean_isomer_shift_mm_per_s": 0.61}, "ground_state": {"method": "r²SCAN", "program": "dft", "energy_above_hull_meV_per_atom": 0, "magnetic_order": "ferrimagnetic", "kind_of_order_is_decided_in_this_method": false}, "notes_on_the_results": {"notes": ["No hyperfine field is given, since in our tests at Eu and Gd its contact part was 3 to 8 times the whole measured field.", "The remaining notes are on the crystal's structure and ground state.", "The magnetic order is undecided, since the lowest states are too close to rank with confidence. Its opposed Gd moments are equal, as in an antiferromagnet, and it counts as ferrimagnetic only because no symmetry relates their sites."]}, "run_times": {"this_property": ["r²SCAN single point with electric field gradients, 2 runs (21 atoms, spin-polarised): 2.5 min (351 k-points) and 11 min (833 k-points) on 16 vCPUs."]}}